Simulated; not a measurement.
{"formula": "AgAsS", "space_group": "Pnma", "property": "dielectric response", "method": {"name": "r²SCAN perturbation theory, at 0 K", "program": "dft", "known_error": "In our tests against measurements, in r²SCAN, electronic permittivities were typically 5% off (81 crystals)."}, "notes": ["The remaining notes are on the crystal's structure and ground state.", "r²SCAN puts Cu's and Ag's filled d levels too high, so such a compound's gap is typically 0.6 to 1.1 eV too narrow, and can close."], "caution": "Some of these results are doubtful; see the notes after them.", "structure": {"cell": {"a": 12.029, "b": 3.863, "c": 6.048}, "sites": [["Ag", "4c", 0.1651, 0.25, 0.066], ["As", "4c", 0.0105, 0.25, 0.3648], ["S", "4c", 0.3431, 0.25, 0.2902]], "relaxed_in": "r²SCAN", "starting_structure": "a calculated one from the Materials Project"}, "values": {"static_permittivity": null, "electronic_permittivity": null, "ionic_permittivity": null, "refractive_index": null, "principal_refractive_indices": null, "birefringence": null, "reflectance_below_the_gap": null, "electronic_polarisability_Å3_per_formula_unit": null, "static_permittivity_tensor": null, "electronic_permittivity_tensor": null, "born_charges_e": null, "infrared_active_frequencies_cm-1": null, "permittivity_that_each_adds": null, "other_optical_frequencies_cm-1": null, "highest_polar_longitudinal_frequency_cm-1": null}, "ground_state": {"method": "r²SCAN", "program": "dft", "energy_above_hull_meV_per_atom": 17, "magnetic_order": "none"}, "notes_on_the_results": {"notes": ["The k-mesh may be coarse for the vibrations. It wasn't refined further, since a small error in their forces would change the static permittivity by under 4%.", "The numbers that follow are only as calculated, and are too unsure to count as results. In r²SCAN the least direct gap is only 0.21 eV, under our limit of 0.3 eV, below which the response to a field may not be converged.", "Electronic permittivity ε∞, with the ions held: 10.14 along a, 14.29 along b and 10.97 along c, with a mean of 11.80. Well below the gap and above the vibrations, the mean gives a refractive index of 3.435, and the birefringence is 0.596. The least direct gap is only 0.21 eV in r²SCAN, whose gaps are usually too narrow, so the electronic permittivity and the figures that follow from it may be too large. In our tests r²SCAN's ε∞ was 7% above measurement in GaAs, but 29% in Cu₂O, whose band edge has d states.", "Born charges in e, as means over directions: Ag +1.14, As +0.47 (principal values −0.13, +0.09 and +1.46), S −1.61 (principal values −2.50, −1.31 and −1.01).", "Static permittivity, with the ions free and the cell held: 12.9 along a, 16.0 along b and 12.8 along c, with a mean of 13.9. Of the 2.08 that the ions add to the mean permittivity, 0.45 comes from the vibration at 42 cm⁻¹ (kinetic energy 46% As, 44% Ag and 10% S), 0.37 from that at 234 cm⁻¹ (84% S and 10% Ag) and 0.36 from that at 166 cm⁻¹ (82% S and 17% Ag). The polar vibrations' mean frequency, weighted by what each adds and taken over inverse squares, is 73 cm⁻¹.", "Optical vibrations at Γ, without the longitudinal shift, run from 15 to 394 cm⁻¹, and number 33. The lowest optical vibration's kinetic energy is 69% Ag, 17% As and 14% S, and the highest one's 75% S and 25% As. With the field that a long polar wave brings, the highest frequency in any direction is 400 cm⁻¹.", "The lowest frequency is too near zero to tell whether the crystal would distort, since for such a vibration a real one under 20 cm⁻¹ can't be told from an imaginary one."]}, "run_times": {"this_property": ["r²SCAN DFPT Γ-point phonons, permittivity and Born charges with their ground state (12 atoms, 140 k-points, 945-point k-mesh for the density and further k-points of its own for the field's response): 4.0 min on 16 vCPUs (AMD EPYC)."]}}